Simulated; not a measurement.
{"formula": "CoAuSe2", "space_group": "R-3m", "property": "Seebeck coefficient against doping and temperature", "of": {"carriers": "holes"}, "method": {"name": "Boltzmann equation at a constant relaxation time, on r²SCAN's bands with spin–orbit coupling", "program": "The DFT code and BoltzTraP2 26.3.1", "known_error": "In our tests on six undoped semimetals at 300 K, it had the wrong sign in four, and missed the measured coefficients by 9 to 177 μV/K. In later tests with the DFT code on ScAs and WSi₂, whose bands overlap by over 1 eV, it had the right signs, and missed their small coefficients by up to 7 μV/K. Our only test on a doped crystal whose bands overlap by over 0.1 eV in r²SCAN was Cu₃SbSe₄, which is really a semiconductor, and there it missed measured coefficients by up to 340 μV/K."}, "notes": ["BoltzTraP2 interpolated the bands from 499 k-points that symmetry leaves distinct, and misses further points near the edges by about 1 meV.", "Each mass is that of one parabolic band with as many holes and the same conductivity or Seebeck coefficient. Those are of the holes alone, and count the undoped crystal's own among them.", "The values without an axis are for grains of all orientations side by side.", "While one sign of carrier conducts, the coefficient depends on how the relaxation time changes with energy, and not on its length. The second set of values has scattering in proportion to the density of states, which in doped crystals missed measurements by more, nearly always falling short, and sometimes had the wrong sign. Among undoped semimetals it had the measured sign in CoSi, NbP, NbAs, TaAs and ScAs, but on r²SCAN's bands not in Fe₂VAl.", "Doping only moves the Fermi level in the static crystal's bands, which is crude at 10²¹ per cm³. Phonon drag and polarons are left out, and whether the crystal can be so doped or so heated isn't calculated."], "caution": "Some of these results are doubtful; see the notes after them.", "values": {"net_doping_per_cm3": [1e+18, 1e+19, 1e+20, 1e+21], "seebeck_coefficient_microvolt_per_K": {"300 K": [-67, -65, -37, 33], "600 K": [-86, -84, -58, 59], "900 K": [-95, -93, -73, 68]}, "seebeck_coefficient_with_scattering_by_density_of_states_microvolt_per_K": {"300 K": [-3, -1, 23, 1], "600 K": [-5, -4, 8, 4], "900 K": [-10, -10, -3, 8]}, "seebeck_coefficient_by_axis_microvolt_per_K": {"a": {"300 K": [-59, -57, -29, 36], "600 K": [-75, -73, -45, 66], "900 K": [-81, -79, -57, 81]}, "c": {"300 K": [-78, -77, -50, 27], "600 K": [-102, -101, -77, 45], "900 K": [-115, -114, -97, 43]}}, "conductivity_over_relaxation_time_1e18_per_ohm_m_s": {"300 K": [12, 11, 9.6, 28], "600 K": [16, 16, 14, 27], "900 K": [22, 21, 20, 27]}, "conductivity_over_relaxation_time_by_axis_1e18_per_ohm_m_s": {"a": {"300 K": [10, 10, 8.7, 27], "600 K": [14, 14, 13, 27], "900 K": [19, 19, 18, 28]}, "c": {"300 K": [14, 14, 11, 28], "600 K": [20, 19, 17, 27], "900 K": [26, 26, 24, 27]}}, "undoped_seebeck_coefficient_microvolt_per_K": {"300 K": -67, "600 K": -87, "900 K": -95}, "undoped_seebeck_coefficient_with_scattering_by_density_of_states_microvolt_per_K": {"300 K": -3, "600 K": -5, "900 K": -10}, "undoped_seebeck_coefficient_by_axis_microvolt_per_K": {"a": {"300 K": -59, "600 K": -75, "900 K": -81}, "c": {"300 K": -78, "600 K": -103, "900 K": -115}}, "undoped_conductivity_over_relaxation_time_1e18_per_ohm_m_s": {"300 K": 12, "600 K": 16, "900 K": 22}, "undoped_conductivity_over_relaxation_time_by_axis_1e18_per_ohm_m_s": {"a": {"300 K": 10, "600 K": 14, "900 K": 19}, "c": {"300 K": 15, "600 K": 20, "900 K": 27}}, "undoped_carriers_of_each_sign_per_cm3": {"300 K": 1.1e+20, "600 K": 1.7e+20, "900 K": 2.5e+20}, "fermi_level_below_the_valence_band_top_eV": {"300 K": [0.15, 0.15, 0.17, 0.44], "600 K": [0.16, 0.16, 0.19, 0.43], "900 K": [0.18, 0.18, 0.2, 0.41]}, "conductivity_mass_in_electron_masses": {"300 K": [0.68, 0.68, 0.71, 1.0], "600 K": [0.76, 0.76, 0.79, 1.0], "900 K": [0.86, 0.86, 0.88, 1.1]}, "seebeck_mass_in_electron_masses": {"300 K": [0.57, 0.57, 0.6, 1.1], "600 K": [0.65, 0.65, 0.68, 1.0], "900 K": [0.76, 0.76, 0.78, 1.0]}, "highest_power_factor_over_relaxation_time_1e10_W_per_m_K2_s": {"300 K": 3.0, "600 K": 9.5, "900 K": 13}, "doping_at_that_power_factor_per_cm3": {"300 K": 1e+21, "600 K": 1e+21, "900 K": 1e+21}, "seebeck_coefficient_at_that_power_factor_microvolt_per_K": {"300 K": 33, "600 K": 59, "900 K": 68}, "overlap_of_these_bands_eV": 0.19}, "structure": {"cell": {"a": 3.539, "c": 21.808}, "sites": [["Co", "3a", 0, 0, 0], ["Au", "3b", 0, 0, 0.5], ["Se", "6c", 0, 0, 0.3885]], "relaxed_in": "r²SCAN", "starting_structure": "a calculated one, made by putting other elements into a structure from the Materials Project or the Crystallography Open Database and relaxing it with the learned potential PET-OMat"}, "ground_state": {"method": "r²SCAN", "program": "dft", "energy_above_hull_meV_per_atom": 0, "magnetic_order": "none"}, "notes_on_the_results": {"notes": ["The undoped crystal's own electrons and holes change the coefficient by 10 μV/K or more up to 10²⁰ per cm³ at 300 K, up to 10²⁰ at 600 K and up to 10²¹ at 900 K, and the second set's often at heavier doping and lower temperature too. Those values, of which some even have their sign reversed, hang on the overlap, and on giving electrons and holes the same relaxation time. r²SCAN can close a real gap. HSE06 gives these bands a gap of 0.36 eV.", "The bands have an overlap of 0.19 eV, against a gap or overlap of under 0.05 eV without spin–orbit coupling. A narrow gap or an overlap can change much with the method, and these results with it.", "Within 0.3 eV of their top, the valence bands have maxima at the zone-boundary point k = (0, 0, 1.5) (one valley). Here k is in the reciprocal axes of the conventional cell. Valleys with a barrier of under 15 meV between them count as one.", "If the real crystal has a gap, even HSE06 may leave it too narrow or closed, since the structure was relaxed without one, which can move the bonds that set it.", "The undoped values hang on the overlap, and the coefficient above all on the assumption that electrons and holes have the same relaxation time.", "The highest power factor is sought among the dopings of 10¹⁷ to 10²¹ per cm³ that give the coefficient the carriers' own sign, and leave the Fermi level within 0.5 eV of the overlap. At 300, 600 and 900 K it is still rising at one of those limits. At 300, 600 and 900 K its coefficient is under 100 μV/K in size, so the carriers' own conduction of heat would leave a poor thermoelectric.", "The remaining notes are on the crystal's structure and ground state.", "The ground state's bands, in r²SCAN, touch or overlap only slightly, and that functional can close a real gap.", "Spin–orbit coupling takes the ground state's density of states at the Fermi level from 0.05 to 0.08 per eV per atom."]}, "run_times": {"this_property": ["r²SCAN+SOC single point with band energies, 3 runs (4 atoms, 722 k-points): from 10 s (bands at 66 k-points) to 16 s (bands at 260 k-points) on 16 vCPUs, summing to 42 s.", "BoltzTraP2, band interpolation and Boltzmann transport (4 atoms, 4 bands, 499 irreducible k-points): 6 s on 4 vCPUs (AMD EPYC).", "BoltzTraP2, band interpolation and search for valleys (4 atoms, 4 bands, 499 irreducible k-points): 5 s on 4 vCPUs (AMD EPYC).", "Together these used 12 vCPU-minutes."]}}